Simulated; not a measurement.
{"formula": "C14H14Cl2Zr", "space_group": "C2/c", "property": "orbital make-up of the electronic states", "method": {"name": "r²SCAN+rVV10, with Löwdin's projections of the states", "program": "our DFT code", "known_error": "In our tests on 61 crystals, our DFT code and VASP agreed within 0.05 eV on a centre and 1 point on a share nine times in ten, but another choice of orbitals often changes a share by 10 to 60% of itself, and typically moves a centre by 0.1 eV, or by 0.3 for an early metal's d and 0.7 for a metal's p."}, "notes": ["Our DFT code projects the states on free atoms' orbitals, made orthogonal by Löwdin's method, and our own script averages over energy, so counts and shares are approximate.", "A shell's centre is the mean energy of the middle 80% of its filled states, over all its element's atoms, and its marks are the means around their 10% and 90% points. Its count includes its share of the bonds, so a formally empty shell has one too.", "Energies are from the valence-band top, and states are counted down to −12 eV, or −17 for Zr 4d, C 2p and Cl 3p. A shell may have gaps between its marks, so its centre is a mean and needn't be a level. Weight in a distant band can pull a mark far out, and the centre too.", "The shares of the highest filled and the lowest empty state are means over any states that are degenerate with them. Those within 0.3 eV can differ, since a flatter band nearby can outweigh that state.", "The rest of the states lies in shells that aren't named, such as most elements' outer s, or in no orbital, as between the atoms. Most metals' empty p shells aren't projected on, so their neighbours' counts and shares take in part of that weight.", "The remaining notes are on the crystal's structure and ground state.", "In a crystal of molecules, the gap in r²SCAN+rVV10 was typically 35 to 45% narrower than by G₀W₀ in our tests."], "values": {"filled_shells": {"Zr 4d": {"electrons_per_atom": 2.4, "centre_eV": null, "lower_mark_eV": null, "upper_mark_eV": -0.6}, "C 2p": {"electrons_per_atom": 3.1, "centre_eV": null, "lower_mark_eV": null, "upper_mark_eV": -1.1}, "H 1s": {"electrons_per_atom": 0.7, "centre_eV": -6.1, "lower_mark_eV": -9.5, "upper_mark_eV": -3.6}, "Cl 3p": {"electrons_per_atom": 5.5, "centre_eV": -2.62, "lower_mark_eV": -3.4, "upper_mark_eV": -1.4}}, "shares_within_0.3_eV_of_the_valence_band_top_percent": {"C 2p": 87, "Zr 4d": 7, "Cl 3p": 4, "the rest": 1}, "shares_within_0.3_eV_of_the_conduction_band_bottom_percent": {"Zr 4d": 57, "C 2p": 28, "Cl 3p": 10, "H 1s": 1, "the rest": 4}, "shares_of_the_highest_filled_state_percent": {"C 2p": 89, "Zr 4d": 7, "Cl 3p": 3, "the rest": 1}, "shares_of_the_lowest_empty_state_percent": {"Zr 4d": 56, "C 2p": 29, "Cl 3p": 10, "H 1s": 1, "the rest": 4}}, "structure": {"cell": {"a": 14.402, "b": 6.576, "c": 14.064, "beta": 103.25}, "sites": [["Zr", "4e", 0, 0.2176, 0.25], ["C", "8f", 0.039, 0.4626, 0.3879], ["C", "8f", 0.0674, 0.272, 0.4311], ["C", "8f", 0.1004, 0.4888, 0.8252], ["C", "8f", 0.1452, 0.1989, 0.3947], ["C", "8f", 0.1645, 0.3485, 0.3281], ["C", "8f", 0.194, 0.0069, 0.4205], ["C", "8f", 0.2244, 0.4554, 0.1028], ["H", "8f", 0.0181, 0.4428, 0.599], ["H", "8f", 0.0354, 0.1917, 0.4824], ["H", "8f", 0.0978, 0.3511, 0.7827], ["H", "8f", 0.1594, 0.099, 0.9608], ["H", "8f", 0.1885, 0.4397, 0.6419], ["H", "8f", 0.1916, 0.3083, 0.0842], ["H", "8f", 0.219, 0.3384, 0.2869], ["Cl", "8f", 0.0901, 0.0267, 0.6743]], "relaxed_in": "r²SCAN+rVV10", "starting_structure": "a measured one from the Crystallography Open Database"}, "ground_state": {"method": "r²SCAN+rVV10", "program": "our DFT code", "energy_above_hull_meV_per_atom": 157, "magnetic_order": "none"}, "notes_on_the_results": {"notes": ["Part of Zr 4d lies far down, among the s bands, which pull its lower mark down to −10.6 eV, and can pull its centre too, which comes out at −2.91 eV, so neither is given as a value.", "Part of C 2p lies far down, among the s bands, which pull its lower mark down to −10.6 eV, and can pull its centre too, which comes out at −5.06 eV, so neither is given as a value."]}, "run_times": {"this_property": ["Our DFT code, r²SCAN+rVV10 single point with density of states (62 atoms, 75 k-points, 400-point k-mesh for the density of states): 3.0 min on 16 vCPUs (Intel Xeon)."]}}